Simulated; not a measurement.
{"formula": "Y4AgBiS8", "space_group": "R3m", "property": "orbital make-up of the electronic states", "method": {"name": "r²SCAN+rVV10, with Löwdin's projections of the states", "program": "our DFT code", "known_error": "In our tests on 61 crystals, our DFT code and VASP agreed within 0.05 eV on a centre and 1 point on a share nine times in ten, but another choice of orbitals often changes a share by 10 to 60% of itself, and typically moves a centre by 0.1 eV, or by 0.3 for an early metal's d and 0.7 for a metal's p."}, "notes": ["Our DFT code projects the states on free atoms' orbitals, made orthogonal by Löwdin's method, and our own script averages over energy, so counts and shares are approximate.", "A shell's centre is the mean energy of the middle 80% of its filled states, over all its element's atoms, and its marks are the means around their 10% and 90% points. Its count includes its share of the bonds, so a formally empty shell has one too.", "Energies are from the valence-band top, and states are counted down to −12 eV, or −17 for Y 4d, Bi 6s, Bi 6p and S 3p. A shell may have gaps between its marks, so its centre is a mean and needn't be a level. Weight in a distant band can pull a mark far out, and the centre too.", "The shares of the highest filled and the lowest empty state are means over any states that are degenerate with them. Those within 0.3 eV can differ, since a flatter band nearby can outweigh that state.", "The rest of the states lies in shells that aren't named, such as most elements' outer s, or in no orbital, as between the atoms. Most metals' empty p shells aren't projected on, so their neighbours' counts and shares take in part of that weight.", "The d shell of Y is wide enough to take in part of the neighbours' states, so its weight in the filled states can be too high.", "These states are calculated without spin–orbit coupling, which would split Bi 6p.", "The remaining notes are on the crystal's structure and ground state.", "r²SCAN+rVV10 puts Cu's and Ag's filled d levels too high, so such a compound's gap is typically 0.6 to 1.1 eV too narrow, and can close.", "With spin–orbit coupling a gap in r²SCAN+rVV10 is usually too narrow, so it needn't be nearer the real one than the gap without."], "structure": {"cell": {"a": 7.982, "c": 19.795}, "sites": [["Ag", "3a", 0, 0, 0], ["Y", "3a", 0, 0, 0.2557], ["Y", "9b", 0.1708, 0.8292, 0.4626], ["Bi", "3a", 0, 0, 0.6383], ["S", "3a", 0, 0, 0.3885], ["S", "3a", 0, 0, 0.871], ["S", "9b", 0.1599, 0.8401, 0.7172], ["S", "9b", 0.1748, 0.8252, 0.2074]], "relaxed_in": "r²SCAN+rVV10", "starting_structure": "a calculated one from the Alexandria database"}, "values": {"filled_shells": {"Ag 4d": {"electrons_per_atom": 9.9, "centre_eV": -2.46, "lower_mark_eV": -3.6, "upper_mark_eV": -0.7}, "Y 4d": {"electrons_per_atom": 1.7, "centre_eV": null, "lower_mark_eV": null, "upper_mark_eV": -1.1}, "Bi 6s": {"electrons_per_atom": 2.0, "centre_eV": -9.58, "lower_mark_eV": -13.1, "upper_mark_eV": -1.7}, "Bi 6p": {"electrons_per_atom": 2.1, "centre_eV": null, "lower_mark_eV": null, "upper_mark_eV": -1.9}, "S 3p": {"electrons_per_atom": 4.8, "centre_eV": -2.15, "lower_mark_eV": -3.6, "upper_mark_eV": -0.7}}, "shares_within_0.3_eV_of_the_valence_band_top_percent": {"S 3p": 68, "Ag 4d": 12, "Y 4d": 8, "Bi 6s": 8, "Bi 6p": 2, "the rest": 2}, "shares_within_0.3_eV_of_the_conduction_band_bottom_percent": {"Y 4d": 73, "S 3p": 6, "Bi 6p": 5, "the rest": 15}, "shares_of_the_highest_filled_state_percent": {"S 3p": 74, "Bi 6s": 12, "Y 4d": 6, "Ag 4d": 5, "Bi 6p": 1, "the rest": 2}, "shares_of_the_lowest_empty_state_percent": {"Y 4d": 51, "S 3p": 7, "Bi 6p": 5, "the rest": 37}}, "ground_state": {"method": "r²SCAN+rVV10", "program": "our DFT code", "energy_above_hull_meV_per_atom": 63, "magnetic_order": "none"}, "notes_on_the_results": {"notes": ["Part of Y 4d lies far down, among the s bands, which pull its lower mark down to −11.8 eV, and can pull its centre too, which comes out at −3.40 eV, so neither is given as a value.", "Part of Bi 6p lies far down, among the s bands, which pull its lower mark down to −11.9 eV, and can pull its centre too, which comes out at −4.31 eV, so neither is given as a value."]}, "run_times": {"this_property": ["Our DFT code, r²SCAN+rVV10 single point with density of states (14 atoms, 4×4×4 k-mesh, 9×9×9 k-mesh for the density of states): 34 s on 16 vCPUs (AMD EPYC)."]}}